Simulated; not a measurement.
{"formula": "K3CrH7", "space_group": "Fmm2", "property": "band gap", "method": {"name": "HSE06, without phonons or spin–orbit coupling", "program": "dft", "known_error": "In our tests on 44 magnetic insulators of 3d metals, HSE06 missed the measured gap, mostly an edge of absorption, by 0.7 eV on average, and was usually too wide."}, "notes": ["Whether the gap is direct is judged in the zone of the magnetic cell, which is twice as large as the crystal's primitive cell and folds its bands.", "HSE06 can open a false gap in a magnetic chalcogenide, pnictide or intermetallic compound of V, Cr, Fe, Co or Ni that is really a metal, or make a real gap far too wide: in one of our tests three times the measured one.", "Excitations within a partly filled d shell can absorb light far below this gap.", "The remaining notes are on the crystal's structure and ground state.", "r²SCAN can choose the wrong magnetic order, or give one to a crystal that really has none."], "values": {"band_gap_eV": 4.64, "gap_type": "direct", "least_direct_gap_eV": 4.64}, "structure": {"cell": {"a": 8.422, "b": 8.732, "c": 8.203}, "sites": [["K", "4a", 0, 0, 0], ["K", "8b", 0.25, 0.25, 0.2345], ["Cr", "4a", 0, 0, 0.4777], ["H", "4a", 0, 0, 0.6836], ["H", "8c", 0, 0.2008, 0.4773], ["H", "8d", 0.1105, 0, 0.3129], ["H", "8d", 0.1912, 0, 0.5335]], "relaxed_in": "r²SCAN", "starting_structure": "a calculated one from the Alexandria database"}, "ground_state": {"method": "r²SCAN", "program": "dft", "energy_above_hull_meV_per_atom": 29, "band_gap_eV": 3.02, "magnetic_order": "antiferromagnetic"}, "run_times": {"this_property": ["HSE06 single point with band energies (22 atoms, 32 k-points, bands at 1 k-point, spin-polarised): 66 s on 16 vCPUs (Intel Xeon)."]}}